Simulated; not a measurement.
{"formula": "Sr3Au2Ga4", "space_group": "C2/m", "property": "optical response and colour of a metal", "method": {"name": "r²SCAN", "program": "dft", "known_error": "In our tests on 21 metals, its reflectance near 633 nm missed the measured one by 4 percentage points in the median, but by 19 to 28 in copper, TiN and AuAl₂, and in an earlier test by 38 in VN."}, "notes": ["The spectrum is that of independent particles, without local fields or spin–orbit coupling. The free electrons' damping isn't calculated, but taken as 0.1 eV. The transitions between bands are smeared by 0.1 eV, and their lifetimes, which would smooth peaks and dips, are left out.", "A reflectance is a flat surface's at normal incidence, and the colour is that of its mirror reflection in daylight. They and ε are means over polarisations. The film is free-standing and has that mean ε, and the sunlight is AM1.5G. The sphere is far smaller than the wavelength, and a value for a range is a mean over photon energy. The dip is the lowest clear local minimum from 390 to 750 nm, and its place is only rough.", "r²SCAN puts the filled d bands of Au too high, so any transitions from them begin too low, in a true metal by some tenths of an eV.", "The lowest plasmon is taken as the first energy at which ε₁ rises through zero with an ε₂ under 2, or under 5 if that zero is sharp. The strongest peak of energy loss can lie far higher. Over 8 eV ε₁ often grazes zero, so the plasmon can be many eV wide, and another zero could have counted. Its energy hasn't been tested against measurement."], "values": {"unscreened_plasma_energy_of_free_electrons_eV": 3.94, "least_unscreened_plasma_energy_over_polarisations_eV": 3.15, "polarisation_of_plasmon_and_onset": "in the direction in which the crystal conducts best", "lowest_plasmon_eV": 11.5, "interband_onset_eV": null, "reflectance_percent": {"450 nm": 49, "550 nm": 60, "633 nm": 65, "650 nm": 66}, "permittivity_at_633_nm": {"ε1": -10, "ε2": 13}, "dip_in_reflectance": {"wavelength_nm": 410, "reflectance_percent": 29}, "interband_ε2": {"0.5 eV": 63, "0.75 eV": 32, "1 eV": 25, "1.25 eV": 17, "1.5 eV": 21, "2 eV": 12, "3 eV": 3.6, "5 eV": 5.1}, "plasmonic_quality_−ε1/ε2_at_633_nm": 0.81, "colour_CIELAB": {"L*": 82, "a*": -2, "b*": 13, "C*": 13}, "sunlight_absorbed_by_an_opaque_piece_percent": 37, "daylight_through_a_10_nm_film_percent": 40, "width_of_hyperbolic_range_eV": 0.0, "absorption_of_a_small_sphere_in_water_um2_per_um3": {"400 to 700 nm": 33, "700 to 1350 nm": 7.2}, "mean_interband_ε2_from_800_to_2500_nm": 28}, "structure": {"cell": {"a": 11.804, "b": 4.417, "c": 8.99, "beta": 102.82}, "sites": [["Sr", "2a", 0, 0, 0], ["Sr", "4i", 0.3279, 0, 0.336], ["Au", "4i", 0.3891, 0, 0.7237], ["Ga", "4i", 0.0482, 0, 0.3862], ["Ga", "4i", 0.2726, 0, 0.9418]], "relaxed_in": "r²SCAN", "starting_structure": "a calculated one from the Alexandria database"}, "ground_state": {"method": "r²SCAN", "program": "dft", "energy_above_hull_meV_per_atom": 23, "magnetic_order": "none"}, "notes_on_the_results": {"notes": ["The free electrons' plasma energy is 3.94 eV (4.7 along b, 3.8 at 17° from c and 3.1 at 30° from a). The plasmon is given for light polarised in the direction in which the crystal conducts best. That polarisation's ε₁ first rises through zero at 1.30 eV, but with an ε₂ of 19 that is too damped to count as a plasmon. The lowest zero that is sharp, or has little loss, is the plasmon at 11.50 eV.", "Up to 8 eV, the mean ε₂ of the transitions between bands has local peaks of 23 at 1.6 eV and 6.6 at 3.5 eV. For light polarised in the direction in which the crystal conducts best, the ε₂ of the transitions between bands is already over 1 at 0.3 eV, the lowest energy that is looked at, so no onset is given. A clear window, in which it stays under 1 just above the plasmon, is looked for only where the plasmon lies under 5 eV.", "At 633 nm, by axis, ε is −16 + 14i at 33° from c, −11 + 19i along b and −3.8 + 4.8i at 46° from a. Depending on the polarisation, the reflectance runs from 54 to 74%, a contrast of 21 points by the unrounded values.", "Between 0.5 and 5 eV, a small sphere of it in water absorbs with its most prominent peak at 2.74 eV, where its cross-section for each volume is 63 μm² per μm³ and ε is −3.1 + 2.3i for the polarisation that absorbs most. The sphere's plasmon needs ε₁ near −3.5 and a small ε₂.", "From 2.54 eV to 6.62 eV, ε₁ is negative for one polarisation and positive for another, and that is the widest of several such stretches. But to count as hyperbolic it has to be larger in size than ε₂ in both, and no such range is 0.05 eV wide. Within that stretch it comes nearest at 2.99 eV, where ε is −4.2 + 5.0i along b and 2.3 + 2.6i at 3° from c."]}, "run_times": {"this_property": ["r²SCAN single point with independent-particle optics (9 atoms, 288 k-points, 144-point k-mesh for the optics, 140 bands, k·p interpolation between the k-points): 2.2 min on 4 vCPUs (AMD EPYC)."]}}